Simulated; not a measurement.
{"formula": "Pt2PdIn", "space_group": "P2_1/m", "property": "optical response and colour of a metal", "method": {"name": "r²SCAN", "program": "dft", "known_error": "In our tests on 21 metals, its reflectance near 633 nm missed the measured one by 4 percentage points in the median, but by 19 to 28 in copper, TiN and AuAl₂, and in an earlier test by 38 in VN."}, "notes": ["The spectrum is that of independent particles, without local fields or spin–orbit coupling. The free electrons' damping isn't calculated, but taken as 0.1 eV. The transitions between bands are smeared by 0.1 eV, and their lifetimes, which would smooth peaks and dips, are left out.", "A reflectance is a flat surface's at normal incidence, and the colour is that of its mirror reflection in daylight. They and ε are means over polarisations. The film is free-standing and has that mean ε, and the sunlight is AM1.5G. The sphere is far smaller than the wavelength, and a value for a range is a mean over photon energy.", "The lowest plasmon is taken as the first energy at which ε₁ rises through zero with an ε₂ under 2, or under 5 if that zero is sharp."], "caution": "The crystal's structure or ground state is in some doubt; see the notes after the results.", "values": {"unscreened_plasma_energy_of_free_electrons_eV": 5.12, "least_unscreened_plasma_energy_over_polarisations_eV": 4.64, "polarisation_of_plasmon_and_onset": "in the direction in which the crystal conducts best", "lowest_plasmon_eV": null, "interband_onset_eV": null, "reflectance_percent": {"450 nm": 55, "550 nm": 58, "633 nm": 62, "650 nm": 63}, "permittivity_at_633_nm": {"ε1": -7.9, "ε2": 18}, "interband_ε2": {"0.5 eV": 79, "0.75 eV": 55, "1 eV": 42, "1.25 eV": 32, "1.5 eV": 26, "2 eV": 17, "3 eV": 11, "5 eV": 6.1}, "plasmonic_quality_−ε1/ε2_at_633_nm": 0.44, "colour_CIELAB": {"L*": 81, "a*": 2, "b*": 4, "C*": 4}, "sunlight_absorbed_by_an_opaque_piece_percent": 35, "daylight_through_a_10_nm_film_percent": 26, "width_of_hyperbolic_range_eV": 0.0, "absorption_of_a_small_sphere_in_water_um2_per_um3": {"400 to 700 nm": 18, "700 to 1350 nm": 4.4}, "mean_interband_ε2_from_800_to_2500_nm": 44}, "structure": {"cell": {"a": 5.588, "b": 4.126, "c": 5.652, "beta": 95.02}, "sites": [["Pt", "2e", 0.1173, 0.25, 0.3822], ["Pt", "2e", 0.6209, 0.25, 0.3564], ["Pd", "2e", 0.1428, 0.25, 0.8778], ["In", "2e", 0.6535, 0.25, 0.8515]], "relaxed_in": "r²SCAN", "starting_structure": "a calculated one from the Alexandria database"}, "ground_state": {"method": "r²SCAN", "program": "dft", "energy_above_hull_meV_per_atom": 50, "magnetic_order": "none"}, "notes_on_the_results": {"notes": ["The free electrons' plasma energy is 5.12 eV (5.5 along b, 5.2 nearly perpendicular to the bc plane and 4.6 at 9° from c). The plasmon is given for light polarised in the direction in which the crystal conducts best. That polarisation's ε₁ first rises through zero at 4.47 eV, but with an ε₂ of 5.6 that is too damped to count as a plasmon. That polarisation has no plasmon up to 24 eV.", "For light polarised in the direction in which the crystal conducts best, the ε₂ of the transitions between bands is already over 1 at 0.3 eV, the lowest energy that is looked at, so no onset is given.", "At 633 nm, depending on the polarisation, the reflectance runs from 59 to 68%, a contrast of 9 points.", "The absorption of a small sphere of it in water has no strong, clear peak between 0.5 and 5 eV, but rises to 64 μm² per μm³ by 5 eV. The sphere's plasmon needs ε₁ near −3.5 and a small ε₂.", "From 6.47 eV to 7.57 eV, ε₁ is negative for one polarisation and positive for another, and that is the widest of several such stretches. But to count as hyperbolic it has to be larger in size than ε₂ in both, and no such range is 0.05 eV wide. Within that stretch it comes nearest at 7.28 eV, where ε is −0.25 + 5.5i at 22° from c and 0.29 + 6.1i at 17° from a.", "The remaining notes are on the crystal's structure and ground state.", "Another structure of this formula, one from Alexandria in space group P4/mmm, lies 45 meV per atom below the crystal."]}, "run_times": {"this_property": ["r²SCAN single point with independent-particle optics (8 atoms, 480 k-points, 240-point k-mesh for the optics, 138 bands, k·p interpolation between the k-points): 4.3 min on 4 vCPUs (Intel Xeon)."]}}